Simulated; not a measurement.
{"formula": "CdPtF6", "space_group": "R-3", "property": "Bader charges", "method": {"name": "r²SCAN, with Bader's analysis of the density", "program": "our DFT code", "known_error": "In our tests on over 100 crystals, our DFT code's and VASP's mean charges of an element differed by 0.01 e in the median, and by about 0.3 e at most, in perchlorates, where our DFT code's match a calculation with all the electrons."}, "notes": ["A Bader charge is not an oxidation state: in a salt it's usually smaller, and in an alloy it also counts how the atoms share the space.", "Our own script averages the atoms' charges, and gives any maximum of the density on a bond between two like atoms of a non-metal or metalloid to those atoms.", "The values leave out spin–orbit coupling.", "The remaining notes are on the crystal's structure and ground state.", "In our tests on compounds of Rh, Ir, Pd, Pt or Au with oxygen or a halogen, the gap in r²SCAN was typically 30 to 50% narrower than HSE06's, which may itself be too wide.", "With spin–orbit coupling a gap in r²SCAN is usually too narrow, so it needn't be nearer the real one than the gap without."], "structure": {"cell": {"a": 5.105, "c": 14.668}, "sites": [["Cd", "3a", 0, 0, 0], ["Pt", "3b", 0, 0, 0.5], ["F", "18f", -0.0114, 0.3019, 0.578]], "relaxed_in": "r²SCAN", "starting_structure": "a measured one from the Crystallography Open Database"}, "values": {"mean_charges_e": {"Cd": 1.57, "Pt": 2.06, "F": -0.61}, "mean_basin_volumes_Å3": {"Cd": 14.3, "Pt": 12.1, "F": 14.0}}, "ground_state": {"method": "r²SCAN", "program": "our DFT code", "energy_above_hull_meV_per_atom": 0, "magnetic_order": "none"}, "run_times": {"this_property": ["Our DFT code, r²SCAN single point with Bader charges (8 atoms, 432 k-points): 7 s on 4 vCPUs (AMD EPYC)."]}}